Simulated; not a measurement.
{"formula": "Y8RhPt5", "space_group": "I-4", "property": "Bader charges", "method": {"name": "r²SCAN, with Bader's analysis of the density", "program": "our DFT code", "known_error": "In our tests on over 100 crystals, our DFT code's and VASP's mean charges of an element differed by 0.01 e in the median, and by about 0.3 e at most, in perchlorates, where our DFT code's match a calculation with all the electrons."}, "notes": ["A Bader charge is not an oxidation state: in a salt it's usually smaller, and in an alloy it also counts how the atoms share the space.", "Our own script averages the atoms' charges, and gives any maximum of the density on a bond between two like atoms of a non-metal or metalloid to those atoms.", "Electrons between the atoms, as in an electride, count as an atom's unless the density has a maximum there.", "The values leave out spin–orbit coupling."], "structure": {"cell": {"a": 8.678, "c": 8.724}, "sites": [["Y", "8g", 0.0595, 0.3081, 0.9401], ["Y", "8g", 0.0643, 0.1869, 0.3128], ["Rh", "2a", 0, 0, 0], ["Pt", "2c", 0, 0.5, 0.25], ["Pt", "8g", 0.1249, 0.2487, 0.627]], "relaxed_in": "r²SCAN", "starting_structure": "a calculated one from the Alexandria database"}, "values": {"mean_charges_e": {"Y": 1.66, "Rh": -2.2, "Pt": -2.22}, "mean_basin_volumes_Å3": {"Y": 15.9, "Rh": 32.2, "Pt": 33.8}}, "ground_state": {"method": "r²SCAN", "program": "our DFT code", "energy_above_hull_meV_per_atom": 37, "magnetic_order": "none"}, "run_times": {"this_property": ["Our DFT code, r²SCAN single point with Bader charges (14 atoms, 256 k-points): 29 s on 16 vCPUs (Intel Xeon)."]}}